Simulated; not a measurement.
{"material": "amorphous Si₅₆Al₂₄B₂₀ oxynitride with 49% N", "family": "silicate glasses and oxynitrides", "design": {"base": "Si", "second": "Al", "second_percent": 24, "third": "B", "third_percent": 20, "fourth": null, "fourth_percent": 0, "nitrogen": 49}, "nominal_atomic_percent": {"Al": 9.88, "B": 8.23, "N": 28.83, "O": 30.01, "Si": 23.05}, "method": "One cell of this glass, which learned potentials quenched from the melt and DFT then relaxed. One cell's values scatter about the glass's. Springs kept the hot anions from pairing. So fast a quench leaves more disorder than a real glass has, and the composition may really crystallise or unmix. VASP then calculated the cells in r²SCAN+rVV10 at one k-point, without spin. A learned potential proposes how the ions follow a strain or a field, and directions in which it slides are pinned. That can leave one cell's modulus a fifth too high. The moduli are Voigt's averages, an upper bound. Neighbours are counted within 1.32 times the cation's usual distance to its three nearest anions, and their means are over the cations. The mean bond length averages each kind of bond's median. The formation energy is from the elements' crystals and molecules, with no correction. The electrons' responses are plain r²SCAN's. The spectrum is of independent electrons on a finer mesh, with the empty bands raised by HSE06's shift. Tauc's line is fitted where α is 30,000 to 200,000 per cm, and no gap is given where it ends well below the cells' lowest transitions. The index is at 633 nm, from ε∞ in a finite field, with that spectrum's dispersion.", "check_against_measurements": {"summary": "Against measurements on dense films and bulk glasses of oxides and oxynitrides, this method's mean error, and its root-mean-square error in a change, were: density 1% low and 5% (45 cases); Young's modulus 18% low and 21% (29 cases); index 1% high and 3% (34 cases); dielectric constant κ 3% low and 37% (76 cases); Tauc gap 13% low and 23% (31 cases, and 1 with no value). Over amorphous materials of all sorts, they were 1% high and 2% for 50 bond lengths, and 1% high and 13% for 53 coordination numbers. No formation energy or thermal conductivity was compared.", "properties": {"density": {"bar": "met", "least_change_taken_as_resolved": "12%"}, "Young's modulus": {"bar": "missed, with an error in a change of 21% (23% among films), against a bar of 11% and 64% for predicting no change", "least_change_taken_as_resolved": "26%"}, "refractive index": {"bar": "missed, with an error in a change of 4.1% among films, against a bar of 3.5% and 19% for predicting no change", "least_change_taken_as_resolved": "7%"}, "dielectric constant κ": {"bar": "missed, with an error in a change of 37% (45% among films), against a bar of 15% and 90% for predicting no change", "least_change_taken_as_resolved": "45%"}, "Tauc gap": {"bar": "missed, with an error in a change of 23%, against a bar of 9% and 39% for predicting no change", "least_change_taken_as_resolved": "26%"}, "mean bond length": {"bar": "missed, with an error in a change of 2.7% among films, against a bar of 2% and 22% for predicting no change", "least_change_taken_as_resolved": "4%"}, "mean coordination number": {"bar": "missed, with an error in a change of 13% (15% among films), against a bar of 10% and 69% for predicting no change", "least_change_taken_as_resolved": "17%"}}}, "caution": "Some of these results are doubtful; see the notes after them.", "atoms_in_the_cell": {"Al": 10, "B": 8, "N": 28, "O": 29, "Si": 22}, "density_g_per_cm3": 2.702, "youngs_modulus_gpa": 139.07, "mean_coordination": 3.8, "mean_bond_length_angstrom": 1.686, "formation_energy_ev_per_atom": -1.94, "static_dielectric_constant": 6.856, "refractive_index": 1.786, "tauc_gap_ev": 5.206, "bulk_modulus_gpa": 96.357, "shear_modulus_gpa": 55.21, "electronic_dielectric_constant": 3.12, "hse06_gap_between_levels_at_gamma_ev": 4.721, "failures": [], "structure_from_the_learned_potential": {"cubic_cell_side_angstrom": 10.44, "positions_angstrom": {"Al": [[5.115, 9.097, 1.444], [6.239, 3.028, 8.008], [3.251, 10.214, 6.991], [10.125, 4.654, 0.918], [10.334, 9.226, 7.019], [4.581, 0.753, 4.012], [9.834, 4.204, 8.189], [7.57, 6.6, 7.879], [2.561, 8.748, 2.89], [6.186, 2.666, 0.903]], "B": [[10.049, 1.3, 8.324], [6.508, 10.169, 5.14], [1.281, 8.274, 9.26], [0.02, 10.166, 10.149], [2.052, 6.765, 0.626], [4.585, 8.369, 4.583], [0.055, 5.345, 4.696], [1.301, 1.515, 10.374]], "N": [[9.161, 4.236, 9.875], [6.592, 4.471, 0.921], [10.312, 2.51, 7.572], [0.168, 1.132, 9.687], [9.298, 8.028, 2.719], [3.869, 10.108, 2.545], [1.123, 9.607, 3.707], [1.284, 5.886, 3.996], [3.462, 7.696, 4.274], [0.138, 4.042, 5.307], [9.146, 5.902, 4.546], [4.635, 10.379, 0.138], [2.359, 7.189, 9.484], [6.987, 8.854, 1.034], [8.741, 2.211, 4.143], [3.789, 5.183, 5.465], [9.362, 0.092, 7.882], [5.241, 6.985, 1.227], [6.532, 6.207, 6.358], [5.503, 9.305, 4.649], [2.308, 1.527, 0.709], [0.182, 3.71, 2.508], [1.357, 5.588, 1.013], [6.573, 1.035, 4.353], [4.227, 2.555, 4.507], [4.718, 2.2, 1.897], [0.456, 7.918, 8.176], [0.874, 1.743, 4.841]], "O": [[7.23, 2.158, 6.867], [0.913, 5.062, 8.164], [2.433, 7.764, 1.463], [5.134, 4.718, 3.042], [8.975, 5.738, 1.626], [1.153, 9.38, 10.016], [8.77, 5.363, 7.139], [7.483, 6.548, 9.764], [4.308, 6.134, 7.955], [9.429, 9.711, 0.434], [7.222, 10.013, 6.231], [6.711, 10.332, 8.765], [3.572, 8.652, 7.596], [5.84, 2.159, 9.542], [7.027, 6.368, 3.112], [2.793, 3.985, 2.727], [8.091, 8.243, 7.837], [7.443, 1.662, 1.635], [6.84, 4.508, 8.649], [4.967, 3.778, 6.984], [1.932, 6.777, 6.406], [2.459, 2.969, 6.644], [1.43, 10.145, 6.571], [4.342, 0.799, 7.888], [5.397, 8.002, 9.3], [9.645, 8.961, 5.406], [7.181, 3.991, 5.142], [3.256, 0.221, 5.223], [8.743, 10.269, 2.924]], "Si": [[1.486, 4.86, 2.572], [7.448, 2.39, 5.289], [7.901, 5.352, 5.661], [6.379, 7.536, 0.1], [1.594, 0.242, 4.957], [3.963, 7.548, 8.673], [3.756, 0.912, 1.254], [1.38, 6.532, 7.903], [0.874, 2.807, 6.242], [8.641, 6.472, 2.991], [7.608, 4.833, 10.073], [8.519, 9.121, 1.621], [9.946, 9.106, 3.857], [5.023, 5.496, 6.639], [10.306, 2.906, 3.958], [3.747, 3.484, 5.803], [7.829, 9.83, 7.731], [5.969, 5.657, 2.047], [4.232, 3.385, 3.02], [5.311, 0.569, 9.185], [2.624, 6.344, 4.992], [7.85, 1.234, 3.101]]}}, "structure_relaxed_by_dft": {"cubic_cell_side_angstrom": 10.4, "positions_angstrom": {"Al": [[5.102, 9.096, 1.441], [6.246, 3.065, 7.984], [3.208, 10.182, 6.993], [10.09, 4.619, 0.898], [10.267, 9.163, 7.001], [4.568, 0.7, 4.046], [9.791, 4.185, 8.14], [7.509, 6.542, 7.857], [2.57, 8.701, 2.877], [6.16, 2.67, 0.884]], "B": [[10.005, 1.304, 8.316], [6.511, 10.111, 5.126], [1.293, 8.248, 9.205], [0.047, 10.134, 10.071], [2.054, 6.726, 0.611], [4.594, 8.302, 4.577], [0.054, 5.333, 4.669], [1.248, 1.547, 0.03]], "N": [[9.115, 4.206, 9.824], [6.548, 4.472, 0.914], [10.254, 2.487, 7.529], [0.15, 1.167, 9.688], [9.253, 8.0, 2.697], [3.872, 10.078, 2.555], [1.13, 9.548, 3.691], [1.264, 5.886, 3.959], [3.46, 7.649, 4.25], [0.162, 4.027, 5.276], [9.106, 5.879, 4.513], [4.594, 10.368, 0.137], [2.366, 7.149, 9.436], [6.963, 8.858, 1.025], [8.713, 2.207, 4.123], [3.756, 5.14, 5.437], [9.334, 0.066, 7.913], [5.208, 6.988, 1.22], [6.493, 6.191, 6.306], [5.513, 9.236, 4.657], [2.209, 1.503, 0.869], [0.173, 3.698, 2.487], [1.364, 5.54, 0.978], [6.56, 1.019, 4.325], [4.23, 2.512, 4.491], [4.68, 2.232, 1.843], [0.437, 7.858, 8.16], [0.876, 1.723, 4.814]], "O": [[7.23, 2.18, 6.851], [0.924, 5.013, 8.132], [2.399, 7.734, 1.45], [5.11, 4.708, 3.043], [8.938, 5.714, 1.591], [1.212, 9.398, 9.894], [8.729, 5.329, 7.092], [7.496, 6.559, 9.76], [4.282, 6.088, 7.917], [9.458, 9.601, 0.408], [7.212, 10.016, 6.231], [6.671, 10.292, 8.751], [3.562, 8.617, 7.557], [5.84, 2.182, 9.497], [6.991, 6.358, 3.091], [2.771, 3.964, 2.774], [8.055, 8.189, 7.793], [7.415, 1.662, 1.612], [6.8, 4.586, 8.613], [4.959, 3.754, 6.953], [1.899, 6.745, 6.369], [2.458, 2.919, 6.637], [1.397, 10.102, 6.565], [4.301, 0.824, 7.863], [5.397, 7.952, 9.234], [9.591, 8.926, 5.381], [7.136, 3.977, 5.09], [3.241, 0.191, 5.229], [8.747, 10.252, 2.884]], "Si": [[1.48, 4.841, 2.552], [7.422, 2.382, 5.262], [7.853, 5.342, 5.613], [6.362, 7.534, 0.101], [1.581, 0.219, 4.944], [3.953, 7.506, 8.63], [3.72, 0.921, 1.27], [1.381, 6.491, 7.88], [0.872, 2.786, 6.218], [8.605, 6.449, 2.961], [7.591, 4.849, 10.06], [8.504, 9.098, 1.587], [9.915, 9.06, 3.834], [4.994, 5.47, 6.592], [10.28, 2.892, 3.941], [3.735, 3.444, 5.783], [7.796, 9.783, 7.73], [5.921, 5.652, 2.035], [4.221, 3.364, 3.017], [5.28, 0.594, 9.152], [2.603, 6.313, 4.96], [7.829, 1.234, 3.078]]}}, "notes_on_the_results": {"known_limit": "Over the 6 cells of amorphous Si₅₆Al₂₄B₂₀ oxynitride with 49% N, 9 of the 49 B atoms have only two neighbours. The learned potential's fast quench often leaves such atoms, so boron's coordination here, and the properties that depend on it, needn't be a real glass's."}, "run_times": ["melt and quench on the learned potential PET-MAD-S 1.6, 6 runs (97 to 102 atoms): 2,800 to 5,956 s each on 4 vCPUs (AMD EPYC, Intel Xeon).", "r²SCAN+rVV10 relaxation in VASP, 6 runs (97 to 102 atoms): 196 to 438 s each on 16 vCPUs (AMD EPYC, Intel Xeon).", "r²SCAN response to a field in VASP, 4 runs (97 to 102 atoms): 472 to 1,230 s each on 16 vCPUs (AMD EPYC, Intel Xeon).", "r²SCAN+rVV10 force constants in VASP, 4 runs (97 to 102 atoms): 424 to 657 s each on 16 vCPUs (AMD EPYC).", "r²SCAN+rVV10 elastic constants in VASP, 6 runs (97 to 102 atoms): 547 to 957 s each on 16 vCPUs (AMD EPYC, Intel Xeon).", "HSE06 levels in VASP, 4 runs (97 to 102 atoms): 112 to 125 s each on 16 vCPUs (AMD EPYC).", "r²SCAN optical spectrum in VASP, 4 runs (97 to 102 atoms): 329 to 767 s each on 16 vCPUs (AMD EPYC, Intel Xeon)."]}